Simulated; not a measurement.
{"formula": "Nb3W2Mo3", "space_group": "Immm", "property": "Bader charges", "method": {"name": "r²SCAN, with Bader's analysis of the density", "program": "our DFT code", "known_error": "In our tests on over 100 crystals, our DFT code's and VASP's mean charges of an element differed by 0.01 e in the median, and by about 0.3 e at most, in perchlorates, where our DFT code's match a calculation with all the electrons."}, "notes": ["Sites are numbered by element in the order of the structure's list, and are given only where an element's atoms differ by 0.05 e or more.", "A Bader charge is not an oxidation state: in a salt it's usually smaller, and in an alloy it also counts how the atoms share the space.", "Our own script averages the atoms' charges, and gives any maximum of the density on a bond between two like atoms of a non-metal or metalloid to those atoms.", "Electrons between the atoms, as in an electride, count as an atom's unless the density has a maximum there.", "The values leave out spin–orbit coupling."], "structure": {"cell": {"a": 4.522, "b": 4.539, "c": 12.823}, "sites": [["Nb", "2a", 0, 0, 0], ["Nb", "4j", 0.5, 0, 0.3748], ["W", "4i", 0, 0, 0.2493], ["Mo", "2c", 0.5, 0.5, 0], ["Mo", "4j", 0.5, 0, 0.1269]], "relaxed_in": "r²SCAN", "starting_structure": "a calculated one from the Alexandria database"}, "values": {"mean_charges_e": {"Nb": 0.52, "W": -0.42, "Mo": -0.24}, "charges_of_unlike_sites_e": {"Nb1": 0.43, "Nb2": 0.56, "Mo1": -0.36, "Mo2": -0.18}, "mean_basin_volumes_Å3": {"Nb": 14.8, "W": 18.2, "Mo": 17.0}}, "ground_state": {"method": "r²SCAN", "program": "our DFT code", "energy_above_hull_meV_per_atom": 51, "magnetic_order": "none"}, "notes_on_the_results": {"notes": ["The remaining notes are on the crystal's structure and ground state.", "The crystal lies 51 meV per atom above another structure of this formula, one built by analogy with a form of V₃W₂Mo₃, in space group Immm too but with its atoms arranged differently."]}, "run_times": {"this_property": ["Our DFT code, r²SCAN single point with Bader charges (8 atoms, 768 k-points): 47 s on 4 vCPUs (Intel Xeon)."]}}